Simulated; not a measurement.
{"formula": "Sr2Ni16Ga", "space_group": "R3m", "property": "Bader charges", "method": {"name": "r²SCAN, with Bader's analysis of the density", "program": "our DFT code", "known_error": "In our tests on over 100 crystals, our DFT code's and VASP's mean charges of an element differed by 0.01 e in the median, and by about 0.3 e at most, in perchlorates, where our DFT code's match a calculation with all the electrons."}, "notes": ["Sites are numbered by element in the order of the structure's list, and are given only where an element's atoms differ by 0.05 e or more.", "A Bader charge is not an oxidation state: in a salt it's usually smaller, and in an alloy it also counts how the atoms share the space.", "Our own script averages the atoms' charges, and gives any maximum of the density on a bond between two like atoms of a non-metal or metalloid to those atoms.", "Electrons between the atoms, as in an electride, count as an atom's unless the density has a maximum there.", "The remaining notes are on the crystal's structure and ground state.", "r²SCAN can give a metal moments that are too large, or that the real one lacks, and can choose the wrong order."], "values": {"mean_charges_e": {"Sr": 1.3, "Ni": -0.19, "Ga": 0.43}, "charges_of_unlike_sites_e": {"Ni1": -0.07, "Ni2": -0.24, "Ni3": -0.21, "Ni4": -0.23, "Ni5": -0.15}, "mean_basin_volumes_Å3": {"Sr": 15.8, "Ni": 12.7, "Ga": 12.0}}, "structure": {"cell": {"a": 8.395, "c": 12.1}, "sites": [["Sr", "3a", 0, 0, 0], ["Sr", "3a", 0, 0, 0.3059], ["Ni", "3a", 0, 0, 0.5535], ["Ni", "9b", 0.162, 0.838, 0.8273], ["Ni", "9b", 0.1665, 0.8335, 0.4834], ["Ni", "9b", 0.1712, 0.8288, 0.1396], ["Ni", "18c", -0.0003, 0.2865, 0.6493], ["Ga", "3a", 0, 0, 0.7461]], "relaxed_in": "r²SCAN", "starting_structure": "a calculated one from the Alexandria database"}, "ground_state": {"method": "r²SCAN", "program": "our DFT code", "energy_above_hull_meV_per_atom": 58, "magnetic_order": "ferromagnetic"}, "run_times": {"this_property": ["Our DFT code, r²SCAN single point with Bader charges (19 atoms, 400 k-points, spin-polarised): 3.2 min on 16 vCPUs (Intel Xeon)."]}}